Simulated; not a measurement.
{"formula": "Ba2ZnZrTe5", "space_group": "Cmc2_1", "property": "spin–orbit splittings at the band edges", "method": {"name": "r²SCAN with spin–orbit coupling", "program": "dft", "known_error": "In our tests on 11 semiconductors with no atom heavier than tellurium, r²SCAN's split-off energies were typically 5% under the measured ones (in Carrier and Wei, arXiv:cond-mat/0403409), while its gaps are usually too narrow, and its spin splittings have had only one test against measurement (Sakano et al., arXiv:1205.3005)."}, "notes": ["The bands, and so the gap, were made self-consistent with spin–orbit coupling, with no atom moved.", "Coordinates of k are in the reciprocal axes of the conventional cell.", "The remaining notes are on the crystal's structure and ground state.", "The ground state's two gaps alone don't show whether spin–orbit coupling has inverted the bands.", "With spin–orbit coupling a gap in r²SCAN+rVV10 is usually too narrow, unless the bands are inverted, so it needn't be nearer the real one than the gap without."], "caution": "Some of these results are doubtful; see the notes after them.", "structure": {"cell": {"a": 4.41, "b": 19.943, "c": 13.859}, "sites": [["Ba", "4a", 0, 0.1146, 0], ["Ba", "4a", 0, 0.1263, 0.3764], ["Zn", "4a", 0, 0.4386, 0.248], ["Zr", "4a", 0, 0.2053, 0.6737], ["Te", "4a", 0, 0.058, 0.6412], ["Te", "4a", 0, 0.2888, 0.0339], ["Te", "4a", 0, 0.3043, 0.3193], ["Te", "4a", 0, 0.3487, 0.6852], ["Te", "4a", 0, 0.4997, 0.4114]], "relaxed_in": "r²SCAN+rVV10", "starting_structure": "a calculated one from the Alexandria database"}, "values": {"r²SCAN_gap_without_the_coupling_eV": 0.4, "r²SCAN_gap_with_the_coupling_eV": 0.16, "valence_top_at": "Γ", "conduction_bottom_at": "zone-boundary point k = (0, 1, 0)", "valence_spin_splitting_meV": 0, "valence_spin_splitting_coefficient_α_eV_Å": 0.21, "conduction_spin_splitting_meV": 0, "conduction_spin_splitting_coefficient_α_eV_Å": 0.2}, "ground_state": {"method": "r²SCAN+rVV10", "program": "dft", "energy_above_hull_meV_per_atom": 25, "magnetic_order": "none"}, "notes_on_the_results": {"notes": ["In so narrow a gap the coupling may have inverted the bands, which this calculation doesn't check.", "r²SCAN's gap with the coupling, 0.16 eV, is well under HSE06's with spin–orbit coupling, 0.42, which can make the spin splittings many times too large.", "Without the coupling, the valence edge at Γ has three levels within 50 meV. With it, the second pair of levels there lies 59 meV lower than the first, and the third 496 meV lower. The closest fit to one threefold level has a split-off energy of 465 meV. That doesn't count as a value, since without the coupling another level lies 425 meV lower, and the coupling here may be strong enough to mingle the two.", "Without the coupling, the conduction edge isn't a threefold level that lies clear of the other bands, so it gets no split-off energy.", "Spins at the valence edge: the band's two branches lie within 1 meV of each other. Near Γ they part by 2αk, with a linear coefficient α of 0.21 eV Å along [1 0 0], 0.09 along [0 1 0], and next to nothing at right angles to both. The spins mix Rashba's pattern with Dresselhaus's. Their component along any one axis makes up at most 89% of their squared length, with each direction of k weighted by its splitting squared. But the spin–orbit field that splits the branches keeps less to one axis than the spins do, since they follow it more fully along some axes than along others. The field's share, which is the largest α² over the sum of α² along α's three principal axes, is 84%, and counts as the overall share. Rashba's pattern makes up 18% of the spins' squared length, with the same weights.", "Spins at the conduction edge: the band's two branches lie within 1 meV of each other. Near the zone-boundary point k = (0, 1, 0) they part by 2αk, with a linear coefficient α of 0.20 eV Å along [1 0 0] and next to nothing across it. The spins keep mostly to one axis, along [0 1 0]. Their component along it makes up 100% of their squared length, with each direction of k weighted by its splitting squared. Rashba's pattern makes up 45% of the spins' squared length, with the same weights.", "The remaining notes are on the crystal's structure and ground state.", "In r²SCAN+rVV10, a gap as narrow as this crystal's is often half the real one, or less."]}, "run_times": {"this_property": ["r²SCAN single point, 2 runs (18 atoms): 31 s (20 k-points) and 58 s (80 k-points) on 4 vCPUs (AMD EPYC).", "r²SCAN single point with band energies, 2 runs (18 atoms, 80 k-points): 22 s (bands at 15 k-points) and 49 s (bands at 66 k-points) on 16 vCPUs (AMD EPYC).", "r²SCAN+SOC single point with band energies (18 atoms, 24 k-points, with a search for the band edges over many further k-points): 2.6 min on 16 vCPUs (AMD EPYC).", "Together these used 67 vCPU-minutes."]}}